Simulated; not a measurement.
{"formula": "CaMg5Ag2", "space_group": "Immm", "property": "optical response and colour of a metal", "method": {"name": "r²SCAN", "program": "dft", "known_error": "In our tests on 21 metals, its reflectance near 633 nm missed the measured one by 4 percentage points in the median, but by 19 to 28 in copper, TiN and AuAl₂, and in an earlier test by 38 in VN."}, "notes": ["The spectrum is that of independent particles, without local fields or spin–orbit coupling. The free electrons' damping isn't calculated, but taken as 0.1 eV. The transitions between bands are smeared by 0.1 eV, and their lifetimes, which would smooth peaks and dips, are left out.", "A reflectance is a flat surface's at normal incidence, and the colour is that of its mirror reflection in daylight. They and ε are means over polarisations. The film is free-standing and has that mean ε, and the sunlight is AM1.5G. The sphere is far smaller than the wavelength, and a value for a range is a mean over photon energy.", "r²SCAN puts the filled d bands of Ag too high, so any transitions from them begin too low, in a true metal by some tenths of an eV.", "The lowest plasmon is taken as the first energy at which ε₁ rises through zero with an ε₂ under 2, or under 5 if that zero is sharp. The strongest peak of energy loss can lie far higher. Over 8 eV ε₁ often grazes zero, so the plasmon can be many eV wide, and another zero could have counted. Its energy hasn't been tested against measurement."], "structure": {"cell": {"a": 4.231, "b": 8.492, "c": 10.398}, "sites": [["Ca", "2a", 0, 0, 0], ["Mg", "2d", 0.5, 0, 0.5], ["Mg", "8l", 0, 0.1873, 0.3442], ["Ag", "4j", 0.5, 0, 0.2353]], "relaxed_in": "r²SCAN", "starting_structure": "a calculated one from the Alexandria database"}, "values": {"unscreened_plasma_energy_of_free_electrons_eV": 6.3, "least_unscreened_plasma_energy_over_polarisations_eV": 5.93, "polarisation_of_plasmon_and_onset": "none, as they are those of the mean ε", "lowest_plasmon_eV": 9.66, "interband_onset_eV": null, "reflectance_percent": {"450 nm": 77, "550 nm": 78, "633 nm": 81, "650 nm": 80}, "permittivity_at_633_nm": {"ε1": -18, "ε2": 10}, "interband_ε2": {"0.5 eV": 105, "0.75 eV": 62, "1 eV": 26, "1.25 eV": 15, "1.5 eV": 13, "2 eV": 9.0, "3 eV": 4.0, "5 eV": 1.3}, "plasmonic_quality_−ε1/ε2_at_633_nm": 1.8, "colour_CIELAB": {"L*": 91, "a*": 1, "b*": 1, "C*": 2}, "sunlight_absorbed_by_an_opaque_piece_percent": 17, "daylight_through_a_10_nm_film_percent": 34, "width_of_hyperbolic_range_eV": 0.0, "absorption_of_a_small_sphere_in_water_um2_per_um3": {"400 to 700 nm": 17, "700 to 1350 nm": 2.5}, "mean_interband_ε2_from_800_to_2500_nm": 39}, "ground_state": {"method": "r²SCAN", "program": "dft", "energy_above_hull_meV_per_atom": 38, "magnetic_order": "none"}, "notes_on_the_results": {"notes": ["The free electrons' plasma energy is 6.30 eV (6.5 along a, 6.4 along b and 5.9 along c). With the transitions between bands, the lowest plasmon lies at 9.66 eV, where the mean ε₁ rises through zero and ε₂, with the free electrons' part, is 0.43.", "Up to 8 eV, the mean ε₂ of the transitions between bands has a local peak of 1.6 at 5.7 eV. It is already over 1 at 0.3 eV, the lowest energy that is looked at, so no onset is given. A clear window, in which it stays under 1 just above the plasmon, is looked for only where the plasmon lies under 5 eV.", "At 633 nm, depending on the polarisation, it reflects 82% along a, 75% along b and 84% along c, a contrast of 9 points.", "Between 0.5 and 5 eV, a small sphere of it in water absorbs with its most prominent peak at 4.59 eV, where its cross-section for each volume is 285 μm² per μm³ and ε is −3.2 + 1.4i for the polarisation that absorbs most. The sphere's plasmon needs ε₁ near −3.5 and a small ε₂."]}, "run_times": {"this_property": ["r²SCAN single point with independent-particle optics (8 atoms, 375 k-points, 109 bands, k·p interpolation between the k-points): 2.0 min on 4 vCPUs (AMD EPYC)."]}}